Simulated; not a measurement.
{"formula": "GeF2", "space_group": "Pnma", "property": "dielectric response", "method": {"name": "r²SCAN perturbation theory for the field, and r²SCAN+rVV10 finite displacements for the vibrations, at 0 K", "program": "dft", "known_error": "In our tests against measurements, in r²SCAN, electronic permittivities of main-group and closed-shell compounds were typically 4% too high (65 crystals)."}, "notes": ["The indices and the reflectance, at normal incidence, hold well below the gap and above the vibrations, and the polarisability is by Clausius and Mossotti's relation. A single permittivity is a mean over directions, and the single index and the reflectance follow from the mean electronic permittivity. The principal indices are listed lowest first, and the birefringence is their spread.", "Tensors have x along a and y in the plane of a and b, and a Born tensor is that of the atom at its site's listed position, with a row for each direction of the field. An element's sites are numbered in the structure's order.", "The listed frequencies are harmonic, at Γ and transverse, with each degenerate set given once, and a negative one is imaginary. Stability away from Γ wasn't calculated.", "The remaining notes are on the crystal's structure and ground state.", "The gap of a halide in r²SCAN+rVV10 is typically 25 to 35% too narrow, by our tests."], "caution": "The crystal's structure or ground state is in some doubt; see the notes after the results.", "structure": {"cell": {"a": 8.271, "b": 5.224, "c": 4.285}, "sites": [["Ge", "4c", 0.1131, 0.25, 0.2612], ["F", "4a", 0, 0, 0], ["F", "4c", 0.2781, 0.25, 0.9819]], "relaxed_in": "r²SCAN+rVV10", "starting_structure": "a calculated one from the Materials Project"}, "values": {"static_permittivity": null, "electronic_permittivity": 2.99, "ionic_permittivity": null, "refractive_index": 1.73, "principal_refractive_indices": [1.679, 1.726, 1.779], "birefringence": 0.1, "reflectance_below_the_gap": 0.071, "electronic_polarisability_Å3_per_formula_unit": 4.4, "static_permittivity_tensor": null, "electronic_permittivity_tensor": [[2.98, 0, 0], [0, 3.16, 0], [0, 0, 2.82]], "born_charges_e": [{"site": "Ge", "mean": 2.71, "tensor": [[2.76, 0, -0.05], [0, 2.75, 0], [-0.02, 0, 2.64]]}, {"site": "F1", "mean": -1.46, "tensor": [[-1.14, -0.84, -0.82], [-1.02, -1.85, -1.34], [-0.53, -0.79, -1.4]]}, {"site": "F2", "mean": -1.25, "tensor": [[-1.61, 0, 0.88], [0, -0.9, 0], [0.48, 0, -1.24]]}], "infrared_active_frequencies_cm-1": [57, 59, 82, 85, 100, 107, 196, 231, 233, 258, 263, 309, 415, 493, 531, 540], "permittivity_that_each_adds": null, "other_optical_frequencies_cm-1": [-58, 44, 68, 82, 91, 119, 139, 170, 173, 205, 216, 221, 245, 265, 301, 500, 581], "highest_polar_longitudinal_frequency_cm-1": 618}, "ground_state": {"method": "r²SCAN+rVV10", "program": "dft", "energy_above_hull_meV_per_atom": 28, "magnetic_order": "none"}, "notes_on_the_results": {"notes": ["The static permittivity is too unsure to count as a result. A vibration at Γ is imaginary, at 58i cm⁻¹, so in r²SCAN+rVV10 the crystal would distort, unless zero-point motion or heat holds it. The ions' response holds only at a minimum. Moving the atoms along the vibration at 58i cm⁻¹ would lower the space group to P2_12_12_1. As calculated, the static permittivity would be 10.2 along a, 17.0 along b and 5.52 along c, with a mean of 10.9.", "The lowest optical vibration's kinetic energy is 99% F, and the highest one's 79% F and 21% Ge.", "By site, the lowest vibration's kinetic energy is 55% F2 and 44% F1.", "The structure's symmetry forbids piezoelectricity.", "The remaining notes are on the crystal's structure and ground state.", "Another structure of this formula, a measured one (COD 1528938) in space group P2_12_12_1, lies 7 meV per atom below the crystal."]}, "run_times": {"this_property": ["r²SCAN+rVV10 finite-difference Γ-point phonons with their ground state (12 atoms, 48 k-points): 26 s on 16 vCPUs (AMD EPYC).", "r²SCAN DFPT permittivity and Born charges with their ground state (12 atoms, 48 k-points, further k-points of its own for the field's response): 8 s on 16 vCPUs (AMD EPYC).", "Together these used 9.1 vCPU-minutes."]}}